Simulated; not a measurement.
{"formula": "Ti2TaO6", "space_group": "P4_2nm", "property": "surface energy and band edges", "of": {"face": "(2 1 0)", "terminations": ["3 O, with 3 O at 0.21 Å, Ti2Ta at 0.42 Å and 3 O at 0.83 Å beneath it as cut", "3 O, with Ti2Ta at 1.25 Å beneath it as cut"]}, "method": {"name": "r²SCAN+U (U = 1.4 eV on Ti) on a slab", "program": "dft"}, "notes": ["The cut isn't flat, but goes round some atoms.", "The cut breaks 8.4 Ti–O (1.97 to 2.03 Å) and 4.2 Ta–O (1.99 Å) bonds per nm², for the two new faces together.", "The slab's two sides differ, so its energy and stress are their means, and any pair of numbers is in the order of the terminations.", "In the slab, the orbitals that have a U started from the crystal's own filling. The free atoms were slightly shaken. The outer ions' other fillings weren't searched, and one may lie lower.", "The slab is bare and stoichiometric. A learned potential (PET-OMat) chose its cut and starting positions, from which r²SCAN+U relaxed it, with its middle held.", "The values leave out spin–orbit coupling.", "The remaining notes are on the crystal's structure and ground state.", "r²SCAN+U can choose the wrong magnetic order, or give one to a crystal that really has none.", "A U can give moments to a compound with one d electron that really has none, as it does the metal SrVO₃, and VO₂, whose ions really pair.", "With a U, an order of the d orbitals can distort a crystal far more than it really does."], "caution": "Some of these results are doubtful; see the notes after them.", "values": {"mean_surface_energy_J_per_m2": null, "ionisation_energy_eV": null, "electron_affinity_eV": null}, "structure": {"cell": {"a": 4.681, "c": 9.096}, "sites": [["Ti", "2a", 0, 0, 0], ["Ti", "2a", 0, 0, 0.3291], ["Ta", "2a", 0, 0, 0.6608], ["O", "4c", 0.1939, 0.1939, 0.8297], ["O", "4c", 0.1995, 0.1995, 0.155], ["O", "4c", 0.2028, 0.2028, 0.503]], "relaxed_in": "r²SCAN+U (U = 1.4 eV on Ti)", "starting_structure": "a guess, made by putting other elements into another crystal's structure, and relaxing or resizing it with learned potentials", "slab": {"atoms": 90, "thickness_A": 10.5, "surface_cell": {"a": 9.1, "b": 10.47, "gamma": 90.0}}}, "ground_state": {"method": "r²SCAN+U", "program": "dft", "energy_above_hull_meV_per_atom": 2, "magnetic_order": "antiferromagnetic", "kind_of_order_is_decided_in_this_method": false}, "notes_on_the_results": {"notes": ["Those differ slightly, which adds to the error of any difference between the runs, and can by itself fail a check.", "The slab, or the cell that it's set against, may not have kept the crystal's state of spins and orbitals. So its figures are unreliable, and none is given as a value.", "The remaining notes are on the crystal's structure and ground state.", "The crystal's relaxation began in space group P4_2/mnm with 18 atoms in the primitive cell, and didn't keep that symmetry.", "Against the structure on which the magnetic orders were first compared, the lowest one's relaxation shifts atoms by up to 0.07 Å."], "on_the_method": {"known_error": "None applies, since it gives no value."}}, "run_times": {"this_property": ["The learned potential PET-OMat, first guess at the structure, which DFT may not use (18 atoms): 9 s on 4 vCPUs (AMD EPYC).", "The learned potential PET-OMat, screening and relaxations of candidate slabs, 4 runs: from 1.8 min (at most 96 atoms, 1 face) to 4.7 min (at most 96 atoms, 11 faces) on 16 vCPUs, summing to 12 min.", "r²SCAN+U relaxation in a fixed cell, 6 runs (spin-polarised): from 63 s (18 atoms, 192 k-points, 8 steps) to 17 min (108 atoms, 12 k-points, cell with vacuum, 12 steps) on 16 vCPUs (AMD EPYC), summing to 42 min.", "r²SCAN+U single point, 8 runs (spin-polarised): from 31 s (18 atoms, 220 k-points) to 4.8 min (108 atoms, 20 k-points, cell with vacuum) on 16 vCPUs (AMD EPYC), summing to 13 min.", "r²SCAN+U single point with band energies (108 atoms, 20 k-points, bands at 17 k-points, spin-polarised, cell with vacuum): 8.8 min on 16 vCPUs (AMD EPYC).", "r²SCAN+U single point with band energies, 2 runs (18 atoms, bands at 1 k-point, spin-polarised): 26 s (75 k-points) and 31 s (108 k-points) on 4 vCPUs (AMD EPYC).", "HSE06 single point with band energies (18 atoms, 75 k-points, bands at 9 k-points, spin-polarised): 80 s on 16 vCPUs (AMD EPYC).", "HSE06 single point, unfinished (72 atoms, 6 k-points, spin-polarised, cell with vacuum): 20 h on 16 vCPUs (AMD EPYC).", "r²SCAN+U relaxation in a fixed cell (54 atoms, 15 k-points, spin-polarised, cell with vacuum, 17 steps): 46 min on 16 vCPUs (AMD EPYC).", "r²SCAN+U single point, with its SCF unconverged (144 atoms, 12 k-points, spin-polarised, cell with vacuum): 96 min on 32 vCPUs (AMD EPYC).", "r²SCAN+U single point (144 atoms, 12 k-points, spin-polarised, cell with vacuum): 5.0 h on 32 vCPUs (AMD EPYC).", "Together these used 565 vCPU-hours.", "These runs were for 3 cuts of its faces together."]}}